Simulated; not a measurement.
{"material": "Nb₃Rh on c-BN(110)", "family": "contacts to nitride semiconductors", "design": {"semiconductor": "c-BN", "face": "(110)", "contact": "Nb3Rh"}, "name": "Nb₃Rh on c-BN(110)", "semiconductor": "c-BN", "semiconductor_face": "(110)", "contact": "Nb3Rh", "contact_structure": "relaxed from COD 1538197", "contact_space_group": "Pm-3n", "spin": "none, so any magnetic order is left out", "terminating_element": null, "segregated_element": null, "method": "Periodic cells of alternating semiconductor and contact, each with two interfaces and its own orientation of the contact, which takes the strain. The learned potential PET-MAD chose each cell's endings and arrangement. Our DFT code then relaxed all but the semiconductor's middle in r²SCAN (PAW, 480 eV). A barrier joins r²SCAN's Fermi level to the bulk's HSE06 band edges through the electrostatic potential in that middle, with spin–orbit coupling in the valence edge. It and the interface energy are means of the cell's two interfaces. The interface energy is against the bulk semiconductor and the strained contact, whose strain energy is the learned potential's, at the chemical potentials given, which are in the middle of any range that is left free, and against the pure element for any added atoms. That with no reservoir has each cell at the potentials that favour it least, of those that the two crystals allow. A relaxation has settled once its forces are under 0.12 eV/Å and the next step promises under 0.03 eV, or once they are under 0.35 eV/Å and two steps have gained under 0.03 eV.", "check_against_measurements": {"summary": "This method failed its comparison with measurements on such contacts. Against published electron barriers of 13 contacts on GaN and AlN, it was 1.16 eV off (root mean square), though studies of n-type and p-type layers differ by more than that among themselves. Within one study, the difference between two contacts was 1.00 eV off, which is worse than the 0.42 eV of predicting none. AlGaN₂, BN, most compounds and interface energies are unchecked. That comparison came before the search was made to favour stoichiometric faces, and a rerun of most of its cases was still worse than predicting none. The calculated gaps of GaN and AlN are 3.15 and 5.61 eV, against a measured 3.43 (Liu et al., MRS Proceedings) and 6.02 (Physical Review B 82, 075208, 2010). So these values are this method's, and aren't known to be a real contact's.", "properties": {}}, "notes": ["with one cell, the barrier is that of the arrangement found, and another search could give a different one", "every interface is clean and at 0 K; the search lets the outer 3 to 4 Å of each crystal mix, which for a reactive metal can take up most or all of the contact, as that may be only 11 Å thick", "the search is short and can miss the lowest arrangement, and the barriers have no image lowering or band bending", "the k-mesh is shifted to leave out the zone's centre, so states at a band's very edge aren't sampled; a negative barrier means that the Fermi level lies in the band, and its size is rough", "VASP supplied the band edges' small steps from the k-mesh to the true extrema, and the spin–orbit shift", "in choosing the cells, any more or less N than a stoichiometric face has was priced at whichever end of the semiconductor's range of chemical potentials favours it least"], "electron_barrier_eV": 2.81, "hole_barrier_eV": 2.98, "hse06_band_gap_eV": 5.78, "interface_energy_J_per_m2": 3.8, "interface_energy_with_no_reservoir_J_per_m2": 3.9, "values_are": "means over the cells", "cells_without_a_result": 0, "barrier_standard_error_eV": 0.27, "barrier_standard_error_is": "from the 0.27 eV by which such a contact's cells usually scatter", "chemical_potentials_against_the_elements_eV": {"B": -1.32, "N": -1.32, "Nb": -0.21, "Rh": -0.63}, "cells": [{"contact_face": "(110)", "contact_strains_percent": [-0.7, -0.7], "area_angstrom2": 36.9, "formula": "B60N60Nb26Rh8", "electron_barrier_eV": 2.81, "hole_barrier_eV": 2.98, "interface_energy_J_per_m2": 3.8, "k_mesh": [6, 4, 1], "largest_force_eV_per_angstrom": 0.22, "relaxation_settled": true, "thickest_mixed_layer_angstrom": 0.0, "contact_atoms": 34, "contact_atoms_over_3.6_angstrom_from_the_semiconductors": 22, "structure_from_the_learned_potential": {"lattice_angstrom": [[5.11, 0.0, 0.0], [0.0, 7.227, 0.0], [-0.01, 0.005, 35.235]], "species": ["Nb", "Nb", "Rh", "Rh", "Nb", "Nb", "Nb", "Nb", "N", "N", "N", "N", "B", "B", "B", "B", "N", "B", "B", "N", "B", "B", "N", "N", "N", "N", "N", "B", "N", "B", "B", "B", "B", "B", "N", "B", "B", "N", "N", "N", "B", "N", "N", "B", "N", "N", "B", "B", "N", "N", "N", "N", "B", "B", "B", "B", "N", "N", "N", "N", "B", "B", "B", "B", "N", "N", "N", "N", "B", "B", "B", "B", "N", "N", "N", "N", "B", "B", "B", "B", "N", "N", "N", "N", "B", "B", "B", "B", "N", "N", "N", "N", "B", "B", "B", "B", "N", "B", "B", "N", "N", "B", "N", "B", "B", "B", "B", "N", "N", "N", "N", "B", "N", "N", "B", "B", "N", "B", "B", "N", "B", "B", "B", "B", "N", "N", "N", "N", "Nb", "Nb", "Nb", "Nb", "Rh", "Rh", "Nb", "Nb", "Nb", "Nb", "Nb", "Nb", "Rh", "Rh", "Nb", "Nb", "Nb", "Nb", "Nb", "Nb", "Rh", "Rh", "Nb", "Nb", "Nb", "Nb"], "cartesian_positions_angstrom": [[3.84, 0.037, -13.749], [1.286, 1.978, -13.704], [3.838, 2.884, -12.869], [1.284, 6.312, -12.851], [3.842, 5.539, -11.646], [1.281, 3.693, -11.606], [2.546, 0.939, -11.242], [0.006, 0.949, -11.246], [5.089, 6.318, -9.624], [2.569, 6.313, -9.626], [0.019, 2.648, -9.595], [2.527, 2.653, -9.598], [1.272, 5.519, -9.558], [3.827, 1.869, -9.482], [1.275, 1.832, -9.438], [3.831, 5.505, -9.403], [1.277, 4.51, -8.359], [0.011, 3.603, -8.337], [2.546, 3.605, -8.339], [3.834, 4.48, -8.31], [2.563, -0.004, -8.282], [5.098, -0.008, -8.273], [3.831, 0.895, -8.26], [1.274, 0.865, -8.25], [0.008, 2.706, -7.028], [2.564, 6.3, -7.028], [2.552, 2.699, -7.036], [1.284, 5.408, -7.027], [5.108, 6.292, -7.021], [3.835, 5.391, -6.993], [3.839, 1.808, -6.994], [1.278, 1.8, -6.99], [0.007, 3.609, -5.74], [2.555, 3.606, -5.748], [1.281, 4.512, -5.765], [0.001, -0.003, -5.734], [2.553, -0.006, -5.73], [3.834, 4.506, -5.737], [3.83, 0.901, -5.738], [1.277, 0.898, -5.744], [1.277, 5.414, -4.471], [5.112, 2.706, -4.468], [5.108, 6.321, -4.471], [3.836, 5.413, -4.455], [2.558, 6.315, -4.466], [2.551, 2.71, -4.471], [3.831, 1.807, -4.457], [1.279, 1.799, -4.462], [3.832, 4.517, -3.194], [3.832, 0.903, -3.194], [1.278, 4.517, -3.194], [1.278, 0.903, -3.194], [0.0, 0.0, -3.194], [0.0, 3.613, -3.194], [2.555, 0.0, -3.194], [2.555, 3.613, -3.194], [0.0, 6.323, -1.916], [0.0, 2.71, -1.916], [2.555, 6.323, -1.916], [2.555, 2.71, -1.916], [1.278, 1.807, -1.916], [1.278, 5.42, -1.916], [3.832, 1.807, -1.916], [3.832, 5.42, -1.916], [1.278, 0.903, -0.639], [1.278, 4.517, -0.639], [3.832, 0.903, -0.639], [3.832, 4.517, -0.639], [2.555, 3.613, -0.639], [2.555, 7.227, -0.639], [5.11, 3.613, -0.639], [5.11, 7.227, -0.639], [2.555, 2.71, 0.639], [2.555, 6.323, 0.639], [0.0, 2.71, 0.639], [0.0, 6.323, 0.639], [3.832, 5.42, 0.639], [3.832, 1.807, 0.639], [1.278, 5.42, 0.639], [1.278, 1.807, 0.639], [3.832, 4.517, 1.916], [3.832, 0.903, 1.916], [1.278, 4.517, 1.916], [1.278, 0.903, 1.916], [0.0, 0.0, 1.916], [0.0, 3.613, 1.916], [2.555, 0.0, 1.916], [2.555, 3.613, 1.916], [0.0, 6.323, 3.194], [0.0, 2.71, 3.194], [2.555, 6.323, 3.194], [2.555, 2.71, 3.194], [1.278, 1.807, 3.194], [1.278, 5.42, 3.194], [3.832, 1.807, 3.194], [3.832, 5.42, 3.194], [3.827, 0.904, 4.458], [-0.005, 0.001, 4.454], [2.552, -0.006, 4.463], [1.274, 0.902, 4.465], [1.274, 4.515, 4.469], [2.552, 3.611, 4.464], [3.827, 4.517, 4.479], [5.105, 3.614, 4.463], [3.826, 1.803, 5.717], [1.277, 1.816, 5.716], [1.268, 5.404, 5.723], [-0.002, 6.308, 5.746], [2.542, 6.303, 5.76], [2.554, 2.717, 5.756], [5.102, 2.712, 5.751], [3.828, 5.416, 5.747], [3.825, 0.869, 6.98], [1.272, 0.904, 6.983], [0.004, 0.008, 6.996], [2.54, 0.003, 7.011], [1.281, 4.485, 7.038], [2.567, 3.605, 7.063], [5.096, 3.611, 7.06], [3.826, 4.512, 7.074], [1.276, 5.514, 8.13], [3.826, 1.839, 8.158], [1.272, 1.879, 8.202], [3.831, 5.52, 8.281], [2.573, 2.656, 8.315], [5.08, 2.656, 8.314], [0.012, 6.323, 8.334], [2.54, 6.316, 8.345], [2.559, 0.951, 9.961], [5.1, 0.954, 9.961], [3.828, 3.708, 10.327], [1.273, 5.546, 10.363], [3.828, 6.317, 11.568], [1.272, 2.893, 11.582], [3.828, 1.985, 12.421], [1.275, 0.038, 12.472], [-0.004, 4.603, 13.282], [2.55, 4.6, 13.284], [3.828, 0.103, 14.229], [1.273, 1.906, 14.255], [3.827, 2.808, 15.171], [1.273, 6.417, 15.166], [3.825, 5.507, 16.042], [1.271, 3.725, 16.051], [-0.004, 0.996, 16.978], [2.55, 0.993, 16.978], [3.826, 3.726, 17.904], [1.271, 5.507, 17.914], [3.827, 6.414, 18.787], [1.272, 2.81, 18.78], [3.827, 1.905, 19.699], [1.273, 0.1, 19.726], [-0.005, 4.601, 20.674], [2.55, 4.6, 20.678]]}, "structure_relaxed_in_r2scan": {"lattice_angstrom": [[5.11, 0.0, 0.0], [0.0, 7.227, 0.0], [-0.006, 0.018, 35.218]], "species": ["Nb", "Nb", "Rh", "Rh", "Nb", "Nb", "Nb", "Nb", "N", "N", "N", "N", "B", "B", "B", "B", "N", "B", "B", "N", "B", "B", "N", "N", "N", "N", "N", "B", "N", "B", "B", "B", "B", "B", "N", "B", "B", "N", "N", "N", "B", "N", "N", "B", "N", "N", "B", "B", "N", "N", "N", "N", "B", "B", "B", "B", "N", "N", "N", "N", "B", "B", "B", "B", "N", "N", "N", "N", "B", "B", "B", "B", "N", "N", "N", "N", "B", "B", "B", "B", "N", "N", "N", "N", "B", "B", "B", "B", "N", "N", "N", "N", "B", "B", "B", "B", "N", "B", "B", "N", "N", "B", "N", "B", "B", "B", "B", "N", "N", "N", "N", "B", "N", "N", "B", "B", "N", "B", "B", "N", "B", "B", "B", "B", "N", "N", "N", "N", "Nb", "Nb", "Nb", "Nb", "Rh", "Rh", "Nb", "Nb", "Nb", "Nb", "Nb", "Nb", "Rh", "Rh", "Nb", "Nb", "Nb", "Nb", "Nb", "Nb", "Rh", "Rh", "Nb", "Nb", "Nb", "Nb"], "cartesian_positions_angstrom": [[3.836, -0.042, -13.708], [1.28, 1.915, -13.665], [3.835, 2.741, -12.871], [1.281, 6.272, -12.851], [3.836, 5.51, -11.63], [1.28, 3.677, -11.607], [2.54, 0.869, -11.207], [0.018, 0.87, -11.207], [5.099, 6.34, -9.615], [2.568, 6.341, -9.615], [0.029, 2.661, -9.617], [2.53, 2.661, -9.618], [1.278, 5.48, -9.65], [3.834, 1.901, -9.482], [1.279, 1.84, -9.44], [3.833, 5.527, -9.407], [1.278, 4.516, -8.353], [0.014, 3.619, -8.342], [2.542, 3.619, -8.342], [3.833, 4.498, -8.316], [2.559, 0.012, -8.298], [5.108, 0.012, -8.298], [3.833, 0.911, -8.276], [1.279, 0.882, -8.249], [0.003, 2.716, -7.028], [2.559, 6.315, -7.028], [2.554, 2.716, -7.029], [1.278, 5.415, -7.045], [5.106, 6.315, -7.028], [3.832, 5.413, -7.007], [3.833, 1.815, -7.006], [1.279, 1.808, -6.997], [0.003, 3.617, -5.751], [2.552, 3.617, -5.751], [1.278, 4.52, -5.756], [-0.001, 0.0, -5.744], [2.556, 0.0, -5.744], [3.832, 4.515, -5.744], [3.832, 0.904, -5.738], [1.278, 0.901, -5.734], [1.278, 5.42, -4.472], [5.11, 2.71, -4.473], [5.109, 6.323, -4.472], [3.833, 5.419, -4.466], [2.557, 6.323, -4.472], [2.556, 2.71, -4.473], [3.833, 1.807, -4.465], [1.278, 1.808, -4.464], [3.832, 4.517, -3.194], [3.832, 0.903, -3.194], [1.278, 4.517, -3.194], [1.278, 0.903, -3.194], [0.0, 0.0, -3.194], [0.0, 3.613, -3.194], [2.555, 0.0, -3.194], [2.555, 3.613, -3.194], [0.0, 6.323, -1.916], [0.0, 2.71, -1.916], [2.555, 6.323, -1.916], [2.555, 2.71, -1.916], [1.278, 1.807, -1.916], [1.278, 5.42, -1.916], [3.832, 1.807, -1.916], [3.832, 5.42, -1.916], [1.278, 0.903, -0.639], [1.278, 4.517, -0.639], [3.832, 0.903, -0.639], [3.832, 4.517, -0.639], [2.555, 3.613, -0.639], [2.555, 7.227, -0.639], [5.11, 3.613, -0.639], [5.11, 7.227, -0.639], [2.555, 2.71, 0.639], [2.555, 6.323, 0.639], [0.0, 2.71, 0.639], [0.0, 6.323, 0.639], [3.832, 5.42, 0.639], [3.832, 1.807, 0.639], [1.278, 5.42, 0.639], [1.278, 1.807, 0.639], [3.832, 4.517, 1.916], [3.832, 0.903, 1.916], [1.278, 4.517, 1.916], [1.278, 0.903, 1.916], [0.0, 0.0, 1.916], [0.0, 3.613, 1.916], [2.555, 0.0, 1.916], [2.555, 3.613, 1.916], [0.0, 6.323, 3.194], [0.0, 2.71, 3.194], [2.555, 6.323, 3.194], [2.555, 2.71, 3.194], [1.278, 1.807, 3.194], [1.278, 5.42, 3.194], [3.832, 1.807, 3.194], [3.832, 5.42, 3.194], [3.831, 0.898, 4.459], [-0.001, -0.004, 4.468], [2.553, -0.004, 4.469], [1.276, 0.9, 4.461], [1.277, 4.512, 4.468], [2.557, 3.613, 4.474], [3.831, 4.517, 4.478], [5.106, 3.614, 4.474], [3.832, 1.807, 5.718], [1.277, 1.814, 5.728], [1.278, 5.413, 5.729], [0.004, 6.313, 5.753], [2.551, 6.315, 5.754], [2.558, 2.713, 5.754], [5.106, 2.712, 5.752], [3.831, 5.416, 5.765], [3.831, 0.886, 6.971], [1.278, 0.915, 7.0], [0.004, 0.014, 7.022], [2.55, 0.015, 7.021], [1.277, 4.502, 7.039], [2.567, 3.622, 7.066], [5.097, 3.622, 7.062], [3.832, 4.52, 7.075], [1.277, 5.532, 8.131], [3.831, 1.846, 8.163], [1.276, 1.905, 8.206], [3.832, 5.484, 8.374], [2.579, 2.666, 8.342], [5.083, 2.666, 8.339], [0.012, 6.346, 8.34], [2.542, 6.346, 8.339], [2.57, 0.877, 9.931], [5.093, 0.878, 9.931], [3.831, 3.686, 10.33], [1.276, 5.521, 10.355], [3.83, 6.286, 11.577], [1.276, 2.752, 11.594], [3.83, 1.929, 12.389], [1.275, -0.03, 12.434], [0.003, 4.565, 13.276], [2.547, 4.564, 13.276], [3.83, 0.059, 14.236], [1.275, 1.872, 14.249], [3.83, 2.769, 15.126], [1.275, 6.367, 15.145], [3.829, 5.453, 16.038], [1.274, 3.676, 16.059], [-0.003, 0.954, 16.971], [2.552, 0.954, 16.971], [3.829, 3.677, 17.884], [1.274, 5.454, 17.904], [3.829, 6.369, 18.797], [1.274, 2.772, 18.816], [3.829, 1.874, 19.694], [1.274, 0.062, 19.708], [-0.009, 4.57, 20.666], [2.557, 4.569, 20.666]]}}], "notes_on_the_results": {"notes": ["the search could add or remove atoms at the chemical potentials given, as if from a reservoir, and the interface energy includes what that gained; had the two crystals been their only source, with pure elements left over, the same cells would give 3.90 J/m², or less if those elements reacted in turn"]}, "run_times": ["structure search with the learned potential PET-MAD (154 atoms): 506 s on 16 vCPUs (Intel Xeon).", "r²SCAN relaxation in our DFT code (154 atoms): 479 s on 16 vCPUs (Intel Xeon).", "r²SCAN single point in our DFT code (154 atoms): 600 s on 16 vCPUs (Intel Xeon)."]}